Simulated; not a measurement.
{"property": "adsorption energy", "adsorbate": "F2", "adsorbate_name": "fluorine", "adsorbate_formula": "F2", "surface": "bare C54-TiSi₂(001)", "series": ["Adsorption of the halogens on bare C54-TiSi₂(001), changing the halogen", "Adsorption of fluorinating gases on bare C54-TiSi₂(001), changing the gas", "Adsorption of F2 on bare silicides and aluminides, changing the compound"], "definition": "The energy of the slab with one adsorbate, less those of the relaxed clean slab and the free adsorbate, so that a negative one means binding. It has no zero-point, thermal or spin–orbit term.", "method": "Plane-wave PAW DFT, with a dipole correction and Gaussian smearing of 0.2 eV, extrapolated to none. r²SCAN+rVV10 relaxed the slabs at a cutoff of 570 eV with a shifted 2×2 mesh, and their energies are single points with a Γ-centred 3×3 mesh. rev-vdW-DF2, vdW-DF2, optB88-vdW and RPBE each relaxed the lowest structure and its references again, with no search of its own (so a looser form may be lower in it) and with the slab scaled to its own lattice, at 510 eV (570 for vdW-DF2 and optB88-vdW). The free adsorbate is in a box, at Γ with 0.01 eV of smearing. The DFT code's cutoffs are the middle of a smooth edge, and its single points have its search for lower electronic states. The slab's runs have no spin.", "slab": "The slab was cut from the bulk crystal, with 4 atomic layers. The lowest 2 are held at the bulk's places. Its cell has 32 Ti and 64 Si, and one adsorbate on one side, which is 0.64 per nm².", "search": "The learned potential PET-MAD with D3 and another learned potential proposed poses from 208 starts and 24 further moves. DFT took a few steps in 6 trials, and went on to relax 3. The search was for the whole molecule, and didn't look for its reactions, whose products may lie much lower. Starts were put in contact, so a barrier may lie between the gas and a structure here.", "known_errors": "This sort of face wasn't checked against measurements. On others r²SCAN+rVV10 mostly bound small adsorbates too strongly, with mean errors of 23% for atoms, radicals and CO on bare metals, 31% for other molecules there and 41% on bare conducting compounds. Against the RPA on its own structures, on Cu, Ru, Mo and TiN, r²SCAN+rVV10 bound molecules more strongly by 0.42 eV on average (44%, in 38 cases), and atoms and radicals by 0.45 eV (12%, in 17). rev-vdW-DF2 did so by 21% and 13%. In 70 random cases, two searches that were at least as thorough as this one differed by over 0.05 eV in five (by up to 1.2 eV, or about 50%), and in a sixth only one of them found a minimum with the molecule whole. So a lower structure is missed in a few per cent or more. In 25 cases, 1.3 to 2 times the area moved the energy by 0.02 eV on average (1%), and 0.19 at most. On ten metallic faces two more held layers moved CO's and O's energies by 0.06 eV on average (2%), and by 0.13 at most.", "notes": ["This four-layer slab takes a slight (2×1) distortion, which is calculated and not a measured one.", "The energies here count from a higher, metastable form."], "outcome": "No start stayed whole when DFT relaxed it, even one that began with no bond to the surface, so there is no value for the whole adsorbate. The rest is for the lowest product of those starts or of the same at other sites, which needn't be the lowest that there is.", "energy_of_that_product_eV": {"r²SCAN+rVV10": -9.69, "rev-vdW-DF2": -9.31, "vdW-DF2": null, "optB88-vdW": -9.41, "RPBE": -8.84}, "why_null": {"vdW-DF2": "The slab doesn't keep its form in that functional, where atoms of the clean one moved by up to 1.1 Å."}, "agreement": "The 4 functionals agree on the sign. They span 0.85 eV, or 9% of r²SCAN+rVV10's value.", "in_r²SCAN+rVV10": {"geometry": {"about": "A bond here is a distance within 0.4 Å of the sum of two covalent radii, or 0.3 Å with H.", "binding": "It is split into 2 × F (bonded to the surface's Ti). Within the adsorbate 1 F–F bond opened.", "bonds_to_the_surface": {"adsorbate F to surface Ti": {"ang": [1.8, 1.8], "bond_index_ICOBI": [0.8, 0.8]}}, "height_of_its_lowest_F_over_the_outermost_Si_and_Ti_ang": 1.98, "largest_move_in_the_slab_but_for_H_ang": {"Si": 0.34}, "shortest_distance_to_its_periodic_images_ang": 8.04}, "rVV10's_term_within_the_whole_eV": -0.09, "bader_charges_e": {"net_on_the_adsorbate's_atoms": -1.36, "at_its_closest_bonds_before_and_after": {"adsorbate F": [0.0, -0.68], "surface Ti": [1.23, 1.52]}}, "dipole_of_the_free_adsorbate_debye": 0.0, "work_function_clean_and_covered_eV": [3.84, 4.38], "d_band_centre_of_the_clean_site_from_the_fermi_level_eV": {"Ti": 0.96}, "other_relaxed_structures": [{"binding": "It is split into F (bonded to the surface's Ti) and F (bonded to the surface's Si and Ti). Within the adsorbate 1 F–F bond opened.", "energy_from_the_same_zero_eV": -9.25}], "structure": {"about": "In Å, from the slab's nearest atom, with z along the outward normal.", "cell_ang": [[12.547, 0.0, 0.0], [-1.763, 12.492, 0.0], [0.0, 0.0, 23.0]], "adsorbate": ["F -4.59 -1.46 1.80", "F 0.04 -0.03 1.80"], "nearest_atoms_of_the_slab": ["Ti 0.00 0.00 0.00", "Ti -4.54 -1.50 0.00", "Si -0.85 2.51 -0.21", "Si -3.69 -4.01 -0.21", "Si -5.44 1.20 -0.14", "Si 0.90 -2.69 -0.14", "Si -7.27 -0.79 -0.23", "Si 2.73 -0.71 -0.23", "Si -1.70 -2.20 -0.25", "Si -2.84 0.71 -0.25", "Si -6.26 -3.84 -0.23", "Si 1.72 2.35 -0.23"]}}, "as_the_other_functionals_relaxed_it": {"rev-vdW-DF2": {"lattice_longer_by_percent": 0.6, "bond_from_its_F_to_Ti_ang": 1.81}, "optB88-vdW": {"lattice_longer_by_percent": 1.0, "bond_from_its_F_to_Ti_ang": 1.81}, "RPBE": {"lattice_longer_by_percent": 1.3, "bond_from_its_F_to_Ti_ang": 1.82}}, "orbital_levels_from_the_vacuum_eV": {"about": "An empty level within 1.2 eV of the vacuum is left out.", "r²SCAN+rVV10": {"free_adsorbate": {"highest_filled": -9.88, "lowest_empty": -5.14}}}, "runs_below": "They are those on the slab with its adsorbate, and any that ran out of memory. The references' had like inputs, and are left out with their warnings. The first steps were stopped after six on purpose, which the DFT code can call a failure.", "run_times": ["relaxations with a learned potential, and not DFT (98 atoms): 22 s on one shared H100.", "search for poses with the learned potential PET-MAD-S 1.6.0 and D3 (98 atoms): 995 s on 16 vCPUs (AMD EPYC).", "r²SCAN+rVV10 first steps from several poses in the DFT code, 2 runs (98 atoms): 320 to 386 s each on 8 vCPUs (AMD EPYC).", "r²SCAN+rVV10 relaxation, 2 runs (98 atoms): 505 to 538 s each on 8 vCPUs (AMD EPYC, Intel Xeon).", "run in the DFT code that needed more memory, 2 runs: 394 to 457 s each on 8 vCPUs (AMD EPYC).", "r²SCAN+rVV10 single point (98 atoms): 702 s on 16 vCPUs (Intel Xeon).", "r²SCAN+rVV10 single point (98 atoms): 857 s on 8 vCPUs (Intel Xeon).", "rev-vdW-DF2 relaxation (98 atoms): 205 s on 8 vCPUs (Intel Xeon).", "rev-vdW-DF2 single point (98 atoms): 84 s on 8 vCPUs (AMD EPYC).", "vdW-DF2 relaxation (98 atoms): 472 s on 8 vCPUs (Intel Xeon).", "vdW-DF2 single point (98 atoms): 101 s on 8 vCPUs (AMD EPYC).", "optB88-vdW relaxation (98 atoms): 387 s on 8 vCPUs (Intel Xeon).", "optB88-vdW single point (98 atoms): 93 s on 8 vCPUs (AMD EPYC).", "RPBE relaxation (98 atoms): 84 s on 8 vCPUs (AMD EPYC).", "RPBE single point (98 atoms): 69 s on 8 vCPUs (AMD EPYC)."]}